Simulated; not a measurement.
{"formula": "Ca2Sb2O2Se3", "space_group": "C2/m", "property": "surface energy and band edges", "of": {"face": "(1 1 0)", "termination": "Se, with SbO at 0.25 Å beneath it as cut"}, "method": {"name": "r²SCAN on a slab, with HSE06 for the band edges that are marked so", "program": "dft", "known_error": "In our tests on ten faces, ionisation energies were on average 0.4 eV off in HSE06 and 0.8 in r²SCAN, and up to 1.1 and 1.7 too low (MgO), and seven faces' affinities 0.3 and 0.4 eV off on average, and up to 0.9 and 1.2; the surface energy is untested."}, "notes": ["The cut breaks 7.4 Ca–Se (3.29 to 3.35 Å), 7.4 Sb–Se (2.80 to 2.91 Å) and 3.7 Ca–O (2.33 Å) bonds per nm², for the two new faces together.", "The slab is bare and stoichiometric. A learned potential (PET-OMat) chose its cut and starting positions, from which r²SCAN relaxed it, with its middle held. A reconstruction may have been missed.", "The values leave out spin–orbit coupling."], "caution": "The crystal's structure or ground state is in some doubt; see the notes after the results.", "structure": {"cell": {"a": 12.988, "b": 3.924, "c": 9.194, "beta": 122.1}, "sites": [["Ca", "4i", 0.1129, 0, 0.4014], ["Sb", "4i", 0.305, 0, 0.8567], ["O", "4i", 0.3133, 0, 0.648], ["Se", "2a", 0, 0, 0], ["Se", "4i", 0.3758, 0, 0.3034]], "relaxed_in": "r²SCAN", "starting_structure": "a calculated one, made by putting other elements into a structure from the Materials Project or the Crystallography Open Database and relaxing it with the learned potential PET-OMat", "slab": {"atoms": 45, "thickness_A": 18.5, "surface_cell": {"a": 6.78, "b": 8.19, "gamma": 104.9}}}, "values": {"surface_energy_J_per_m2": 0.31, "ionisation_energy_eV": 4.25, "electron_affinity_eV": 3.81, "ionisation_energy_hse06_eV": 4.37, "electron_affinity_hse06_eV": 3.74, "gap_at_face_eV": 0.44, "tensile_surface_stress_averaged_over_directions_N_per_m": 0.3, "outer_atoms_move_out_from_slab_middle_A": {"Se": -0.09}}, "ground_state": {"method": "r²SCAN", "program": "dft", "energy_above_hull_meV_per_atom": 4, "magnetic_order": "none"}, "notes_on_the_results": {"notes": ["The remaining notes are on the crystal's structure and ground state.", "In r²SCAN, a gap as narrow as this crystal's is often half the real one, or less."]}, "run_times": {"this_property": ["The learned potential PET-OMat, first guess at the structure, which DFT may not use (9 atoms): 8 s on 4 vCPUs (Intel Xeon).", "The learned potential PET-OMat, screening and relaxations of candidate slabs, 4 runs (at most 128 atoms): from 61 s (1 face) to 3.7 min (14 faces) on 16 vCPUs, summing to 7.3 min.", "r²SCAN relaxation in a fixed cell, 6 runs (cell with vacuum): from 25 s (27 atoms, 12 k-points, 7 steps) to 2.6 min (54 atoms, 12 k-points, 7 steps) on 16 vCPUs, summing to 7.1 min.", "r²SCAN single point, 10 runs: from 9 s (18 atoms, 112 k-points) to 2.3 min (54 atoms, 20 k-points, cell with vacuum) on 16 vCPUs, summing to 6.5 min.", "r²SCAN single point, 2 runs: 29 s (9 atoms, 200 k-points) and 30 s (27 atoms, 6 k-points, cell with vacuum) on 4 vCPUs (Intel Xeon).", "r²SCAN single point with band energies, 3 runs (cell with vacuum): from 50 s (45 atoms, 20 k-points, bands at 20 k-points) to 2.0 min (72 atoms, 16 k-points, bands at 17 k-points) on 16 vCPUs (AMD EPYC), summing to 3.8 min.", "r²SCAN single point with band energies, 2 runs (9 atoms, bands at 1 k-point): 11 s (81 k-points) and 14 s (108 k-points) on 4 vCPUs (Intel Xeon).", "HSE06 single point with band energies (9 atoms, 81 k-points, bands at 6 k-points): 29 s on 16 vCPUs (AMD EPYC).", "HSE06 single point, 3 runs (cell with vacuum): from 90 s (27 atoms, 6 k-points) to 7.7 min (54 atoms, 6 k-points) on 16 vCPUs, summing to 12 min.", "Together these used 9.9 vCPU-hours.", "These runs were for 3 cuts of its faces together."]}}